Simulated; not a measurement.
{"formula": "BaCaZnSe3", "space_group": "Cmcm", "property": "electronic permittivity and Born charges", "method": {"name": "HSE06 perturbation theory, with the ions held, on the structure from r²SCAN+rVV10", "program": "dft", "known_error": "In our tests of HSE06 on 19 crystals without moments, the electronic permittivity was typically 2% from the measured one, and at worst 35% too low."}, "notes": ["The indices and the reflectance, at normal incidence, hold well below the gap and above the vibrations, and the polarisability is by Clausius and Mossotti's relation. A single permittivity is a mean over directions, and the single index and the reflectance follow from the mean electronic permittivity. The principal indices are listed lowest first, and the birefringence is their spread.", "Tensors have x along a and y in the plane of a and b, and a Born tensor is that of the atom at its site's listed position, with a row for each direction of the field. An element's sites are numbered in the structure's order.", "The structure's stability wasn't tested in HSE06.", "The remaining notes are on the crystal's structure and ground state.", "The gap in r²SCAN+rVV10 is typically 20 to 30% too narrow, by our tests."], "caution": "Some of these results are doubtful; see the notes after them.", "values": {"electronic_permittivity": 5.34, "refractive_index": 2.31, "principal_refractive_indices": [2.281, 2.304, 2.35], "birefringence": 0.069, "reflectance_below_the_gap": 0.157, "electronic_polarisability_Å3_per_formula_unit": 22.9, "electronic_permittivity_tensor": [[5.52, 0, 0], [0, 5.2, 0], [0, 0, 5.31]], "born_charges_e": [{"site": "Ba", "mean": 2.81, "tensor": [[2.74, 0, 0], [0, 3.18, 0], [0, 0, 2.52]]}, {"site": "Ca", "mean": 2.14, "tensor": [[2.31, 0, 0], [0, 1.68, 0.34], [0, 0.51, 2.45]]}, {"site": "Zn", "mean": 1.8, "tensor": [[2.12, 0, 0], [0, 1.47, 0], [0, 0, 1.81]]}, {"site": "Se1", "mean": -2.37, "tensor": [[-2.93, 0, 0], [0, -2.23, 0], [0, 0, -1.95]]}, {"site": "Se2", "mean": -2.19, "tensor": [[-2.12, 0, 0], [0, -2.05, 0.09], [0, 0.08, -2.41]]}]}, "structure": {"cell": {"a": 4.223, "b": 14.039, "c": 10.925}, "sites": [["Ba", "4c", 0, 0.2533, 0.25], ["Ca", "4a", 0, 0, 0], ["Zn", "4c", 0, 0.5368, 0.25], ["Se", "4c", 0, 0.9331, 0.25], ["Se", "8f", 0, 0.3629, 0.5689]], "relaxed_in": "r²SCAN+rVV10", "starting_structure": "a calculated one from the Open Quantum Materials Database"}, "ground_state": {"method": "r²SCAN+rVV10", "program": "dft", "energy_above_hull_meV_per_atom": 16, "magnetic_order": "none"}, "notes_on_the_results": {"notes": ["Those differ slightly, which adds to the error of any difference between the runs, and can by itself fail a check.", "The field's k-mesh was a little too coarse. So HSE06's response is corrected by two thirds of the change that r²SCAN shows from that mesh to a converged one, since HSE06's electronic permittivity changed by about that share in our tests. Uncorrected, the mean electronic permittivity is 5.28."]}, "run_times": {"this_property": ["HSE06 single point (12 atoms, 20 k-points): 14 s on 16 vCPUs (AMD EPYC).", "HSE06 DFPT permittivity and Born charges with their ground state (12 atoms, 20 k-points): 8.1 min on 32 vCPUs (Intel Xeon).", "r²SCAN DFPT permittivity and Born charges with their ground state (12 atoms, 20 k-points): 56 s on 16 vCPUs (AMD EPYC).", "r²SCAN DFPT permittivity and Born charges with their ground state (12 atoms, 81 k-points, further k-points of its own for the field's response): 30 s on 16 vCPUs (AMD EPYC).", "Together these used 4.8 vCPU-hours."]}}